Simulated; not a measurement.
{"series": "CH2OH* → CH2* + OH*, on the clean faces of conductors", "what_changes": "the face", "about": "These values are gathered from the members' own records, and the series may have further members that aren't given here. A pair of members is compared in the methods that have both. The methods disagree on it if two put it in opposite orders, each by more than any stated margin, and it's otherwise too close to tell if one is within that margin. Signs are counted likewise. A percentage is null where the mean size is within the margin. Agreement between methods doesn't show that they're right.", "quantities": [{"quantity": "the reaction's energy, in eV", "methods_and_checks": ["Plane-wave PAW DFT. rev-vdW-DF2 made the structures and vibrations, from starts that learned potentials proposed, and r²SCAN+rVV10, optB88-vdW and RPBE are single points on those structures. optB88-vdW is close kin to rev-vdW-DF2, so their agreement shows little, and RPBE has no dispersion, so it binds large fragments too weakly. A star marks what is adsorbed. Each fragment is alone in its cell on a clean face, where a film that grows is crowded and rough. Energies are electronic, with no zero-point energy unless they say so. Against 9 binding energies of H, O and small molecules on Ru, Rh and Ir, derived from measurements, the mean absolute error was 0.33 eV (29% of the mean size) in rev-vdW-DF2, 0.49 (43%) in r²SCAN+rVV10, 0.33 (29%) in optB88-vdW and 0.29 (25%) in RPBE. In rev-vdW-DF2, all of them were too strong. RPBE's error is mostly that of NH₃ and two alkanes, which it binds too weakly or not at all. In rev-vdW-DF2, 7 differences between them of over 0.2 eV (0.61 on average) were 25% off, and 100% had the right sign. So rev-vdW-DF2 missed our pass mark (0.2 eV and 25%, with differences under 50% off and 85% right in sign). Trends between faces are barely tested. No measured case had a halogen, a precursor or a large ligand, or was on Mo or a compound."], "members": [{"member": "Al₃Sc(111)", "rev-vdW-DF2": -1.96, "r²SCAN+rVV10": -2.12, "optB88-vdW": -2.02, "RPBE": -1.72}, {"member": "Al₃Ta(110)", "rev-vdW-DF2": -1.38, "r²SCAN+rVV10": -1.4, "optB88-vdW": -1.44, "RPBE": -1.32}, {"member": "Al₃Ti(110)", "rev-vdW-DF2": -1.44, "r²SCAN+rVV10": -1.52, "optB88-vdW": -1.49, "RPBE": -1.25}, {"member": "C49-TiSi₂(021)", "rev-vdW-DF2": -1.22, "r²SCAN+rVV10": -1.33, "optB88-vdW": -1.25, "RPBE": -1.15}, {"member": "C54-TiSi₂(111)", "rev-vdW-DF2": -1.12, "r²SCAN+rVV10": -1.18, "optB88-vdW": -1.09, "RPBE": -0.92}, {"member": "C54-TiSi₂(131)", "rev-vdW-DF2": -1.59, "r²SCAN+rVV10": -1.63, "optB88-vdW": -1.61, "RPBE": -1.52}, {"member": "Co(0001)", "rev-vdW-DF2": -0.91, "r²SCAN+rVV10": -0.97, "optB88-vdW": -0.9, "RPBE": -0.72}, {"member": "CoAl(110)", "rev-vdW-DF2": -0.9, "r²SCAN+rVV10": -1.18, "optB88-vdW": -0.9, "RPBE": -0.71}, {"member": "CoSi(100)", "note": "OH* has a moment, but r²SCAN+rVV10 would make the whole slab a magnet. So that method ran without spin, and its energy includes rev-vdW-DF2's change with spin, of -0.00 eV.", "rev-vdW-DF2": -0.96, "r²SCAN+rVV10": -1.0, "optB88-vdW": -0.98, "RPBE": -0.97}, {"member": "CoSi₂(110)", "rev-vdW-DF2": -1.44, "r²SCAN+rVV10": -1.6, "optB88-vdW": -1.45, "RPBE": -1.41}, {"member": "CoSi₂(111)", "rev-vdW-DF2": -1.05, "r²SCAN+rVV10": -1.23, "optB88-vdW": -1.06, "RPBE": -0.93}, {"member": "CsCl-type RuSi(110)", "rev-vdW-DF2": -0.46, "r²SCAN+rVV10": -0.52, "optB88-vdW": -0.58, "RPBE": -0.42}, {"member": "Cu(111)", "rev-vdW-DF2": -0.14, "r²SCAN+rVV10": -0.41, "optB88-vdW": -0.13, "RPBE": 0.07}, {"member": "D0₂₃-ZrAl₃(110)", "rev-vdW-DF2": -1.88, "r²SCAN+rVV10": -1.97, "optB88-vdW": -1.92, "RPBE": -1.81}, {"member": "HfN(100)", "rev-vdW-DF2": -1.08, "r²SCAN+rVV10": -1.42, "optB88-vdW": -1.21, "RPBE": -1.24}, {"member": "HfSi(210)", "rev-vdW-DF2": -1.66, "r²SCAN+rVV10": -1.73, "optB88-vdW": -1.7, "RPBE": -1.57}, {"member": "Ir(100)", "rev-vdW-DF2": -0.6, "r²SCAN+rVV10": -0.72, "optB88-vdW": -0.6, "RPBE": -0.53}, {"member": "Ir(111)", "rev-vdW-DF2": 0.11, "r²SCAN+rVV10": 0.06, "optB88-vdW": 0.13, "RPBE": 0.18}, {"member": "Ir(211)", "rev-vdW-DF2": -0.84, "r²SCAN+rVV10": -0.94, "optB88-vdW": -0.85, "RPBE": -0.87}, {"member": "IrAl(110)", "rev-vdW-DF2": -0.31, "r²SCAN+rVV10": -0.41, "optB88-vdW": -0.28, "RPBE": -0.15}, {"member": "IrSi(011)", "rev-vdW-DF2": -1.34, "r²SCAN+rVV10": -1.51, "optB88-vdW": -1.32, "RPBE": -1.41}, {"member": "MnP-type RhSi(011)", "rev-vdW-DF2": -1.18, "r²SCAN+rVV10": -1.32, "optB88-vdW": -1.2, "RPBE": -1.02}, {"member": "Mo(110)", "rev-vdW-DF2": -1.65, "r²SCAN+rVV10": -1.83, "optB88-vdW": -1.65, "RPBE": -1.5}, {"member": "Mo(111)", "rev-vdW-DF2": -1.27, "r²SCAN+rVV10": -1.36, "optB88-vdW": -1.31, "RPBE": -1.28}, {"member": "Mo(321)", "rev-vdW-DF2": -1.78, "r²SCAN+rVV10": -1.97, "optB88-vdW": -1.76, "RPBE": -1.67}, {"member": "Mo₃Si(110)", "rev-vdW-DF2": -0.77, "r²SCAN+rVV10": -0.77, "optB88-vdW": -0.81, "RPBE": -0.84}, {"member": "Mo₅Si₃(110)", "rev-vdW-DF2": -1.26, "r²SCAN+rVV10": -1.43, "optB88-vdW": -1.29, "RPBE": -1.38}, {"member": "NbSi₂(10-12)", "rev-vdW-DF2": -1.45, "r²SCAN+rVV10": -1.6, "optB88-vdW": -1.43, "RPBE": -1.37}, {"member": "Ni(111)", "rev-vdW-DF2": -0.72, "r²SCAN+rVV10": -0.96, "optB88-vdW": -0.71, "RPBE": -0.55}, {"member": "NiAl(100)", "rev-vdW-DF2": -1.85, "r²SCAN+rVV10": -1.89, "optB88-vdW": -1.94, "RPBE": -1.84}, {"member": "NiAl(110)", "rev-vdW-DF2": -0.55, "r²SCAN+rVV10": -0.64, "optB88-vdW": -0.57, "RPBE": -0.34}, {"member": "NiSi(010)", "rev-vdW-DF2": -1.3, "r²SCAN+rVV10": -1.48, "optB88-vdW": -1.37, "RPBE": -1.41}, {"member": "NiSi(111)", "rev-vdW-DF2": -1.61, "r²SCAN+rVV10": -1.84, "optB88-vdW": -1.65, "RPBE": -1.6}, {"member": "NiSi₂(111)", "rev-vdW-DF2": -0.88, "r²SCAN+rVV10": -0.98, "optB88-vdW": -0.91, "RPBE": -0.77}, {"member": "Ni₂Al₃(10-11)", "rev-vdW-DF2": -1.77, "r²SCAN+rVV10": -1.81, "optB88-vdW": -1.84, "RPBE": -1.85}, {"member": "Pt(111)", "rev-vdW-DF2": 0.59, "r²SCAN+rVV10": 0.42, "optB88-vdW": 0.64, "RPBE": 0.83}, {"member": "PtSi(011)", "rev-vdW-DF2": -1.05, "r²SCAN+rVV10": -1.25, "optB88-vdW": -1.05, "RPBE": -0.94}, {"member": "Rh(100)", "rev-vdW-DF2": -0.55, "r²SCAN+rVV10": -0.74, "optB88-vdW": -0.44, "RPBE": -0.37}, {"member": "Rh(111)", "rev-vdW-DF2": -0.26, "r²SCAN+rVV10": -0.44, "optB88-vdW": -0.17, "RPBE": -0.03}, {"member": "Rh(211)", "rev-vdW-DF2": -0.62, "r²SCAN+rVV10": -0.71, "optB88-vdW": -0.64, "RPBE": -0.66}, {"member": "RhAl(110)", "rev-vdW-DF2": -0.38, "r²SCAN+rVV10": -0.45, "optB88-vdW": -0.38, "RPBE": -0.21}, {"member": "Ru(0001)", "rev-vdW-DF2": -0.9, "r²SCAN+rVV10": -1.01, "optB88-vdW": -0.86, "RPBE": -0.75}, {"member": "Ru(10-11)", "rev-vdW-DF2": -1.16, "r²SCAN+rVV10": -1.3, "optB88-vdW": -1.12, "RPBE": -1.03}, {"member": "Ru(10-15)", "rev-vdW-DF2": -1.03, "r²SCAN+rVV10": -1.16, "optB88-vdW": -0.94, "RPBE": -0.95}, {"member": "RuAl(100)", "rev-vdW-DF2": -0.83, "r²SCAN+rVV10": -0.68, "optB88-vdW": -0.92, "RPBE": -0.85}, {"member": "RuAl(110)", "rev-vdW-DF2": -1.05, "r²SCAN+rVV10": -1.14, "optB88-vdW": -1.12, "RPBE": -0.95}, {"member": "ScSi(010)", "rev-vdW-DF2": -1.26, "r²SCAN+rVV10": -1.31, "optB88-vdW": -1.27, "RPBE": -1.14}, {"member": "TaSi₂(10-12)", "note": "CH2* moves an atom of the slab by 0.92 Å, so it doesn't simply lie on the face as that was cut.", "rev-vdW-DF2": -1.2, "r²SCAN+rVV10": -1.31, "optB88-vdW": -1.22, "RPBE": -1.09}, {"member": "TiN(100)", "rev-vdW-DF2": -0.23, "r²SCAN+rVV10": -0.27, "optB88-vdW": -0.21, "RPBE": -0.18}, {"member": "Ti₅Si₃(0001)", "note": "CH2OH* has no spin in r²SCAN+rVV10, which would make the slab a stronger magnet. Its energy includes rev-vdW-DF2's change with spin less the clean slab's, of -0.03 eV. CH2OH* had the program's warning on its electronic state: unconfirmed state. CH2* has no spin in r²SCAN+rVV10, which would make the slab a stronger magnet. Its energy includes rev-vdW-DF2's change with spin less the clean slab's, of -0.01 eV. CH2* had the program's warning on its electronic state: unconfirmed state. OH* has no spin in r²SCAN+rVV10, which would make the slab a stronger magnet. Its energy includes rev-vdW-DF2's change with spin less the clean slab's, of -0.04 eV. OH* had the program's warning on its electronic state: unconfirmed state.", "rev-vdW-DF2": -2.11, "r²SCAN+rVV10": -2.19, "optB88-vdW": -2.1, "RPBE": -1.81}, {"member": "W(110)", "rev-vdW-DF2": -1.67, "r²SCAN+rVV10": -1.85, "optB88-vdW": -1.65, "RPBE": -1.5}, {"member": "ZrSi₂(021)", "rev-vdW-DF2": -1.25, "r²SCAN+rVV10": -1.37, "optB88-vdW": -1.28, "RPBE": -1.19}, {"member": "hexagonal MoSi₂(10-11)", "note": "CH2OH* moves an atom of the slab by 0.88 Å, so it doesn't simply lie on the face as that was cut.", "rev-vdW-DF2": -1.56, "r²SCAN+rVV10": -1.71, "optB88-vdW": -1.58, "RPBE": -1.59}, {"member": "tetragonal MoSi₂(110)", "rev-vdW-DF2": -1.29, "r²SCAN+rVV10": -1.46, "optB88-vdW": -1.22, "RPBE": -1.11}, {"member": "tetragonal MoSi₂(112)", "rev-vdW-DF2": -1.39, "r²SCAN+rVV10": -1.56, "optB88-vdW": -1.41, "RPBE": -1.26}, {"member": "tetragonal WSi₂(112)", "note": "CH2* moves distant atoms of the slab by up to 0.41 Å, so its energy may include a change of the face itself.", "rev-vdW-DF2": -1.44, "r²SCAN+rVV10": -1.64, "optB88-vdW": -1.46, "RPBE": -1.31}, {"member": "β-Mo₂N(001)", "note": "CH2OH* had the program's warning on its electronic state: density in vacuum.", "rev-vdW-DF2": -1.06, "r²SCAN+rVV10": -1.07, "optB88-vdW": -0.98, "RPBE": -0.85}, {"member": "γ-TiAl(110)", "rev-vdW-DF2": -1.86, "r²SCAN+rVV10": -1.96, "optB88-vdW": -1.83, "RPBE": -1.51}, {"member": "δ-Ni₂Si(100)", "rev-vdW-DF2": -0.71, "r²SCAN+rVV10": -0.82, "optB88-vdW": -0.73, "RPBE": -0.67}, {"member": "ε-TaN(10-11)", "rev-vdW-DF2": -2.12, "r²SCAN+rVV10": -2.26, "optB88-vdW": -2.16, "RPBE": -2.04}, {"member": "η₂-CuAl(001)", "rev-vdW-DF2": -1.1, "r²SCAN+rVV10": -0.97, "optB88-vdW": -1.24, "RPBE": -1.09}, {"member": "θ-CuAl₂(001)", "rev-vdW-DF2": -2.01, "r²SCAN+rVV10": -2.43, "optB88-vdW": -2.05, "RPBE": -1.91}, {"member": "θ-CuAl₂(101)", "rev-vdW-DF2": -1.11, "r²SCAN+rVV10": -1.31, "optB88-vdW": -1.14, "RPBE": -1.12}], "agreement": {"margin": 0.05, "all methods but RPBE": {"on_each_member's_sign": {"agree": 63, "disagree": 0}, "on_each_pair's_order": {"agree": 1725, "disagree": 41, "too_close_to_tell": 187}}, "all methods": {"on_each_member's_sign": {"agree": 61, "disagree": 1, "too_close_to_tell": 1}, "on_each_pair's_order": {"agree": 1670, "disagree": 86, "too_close_to_tell": 197}}, "r²SCAN+rVV10 against rev-vdW-DF2": {"on_each_member's_sign": {"agree": 63, "disagree": 0}, "on_each_pair's_order": {"agree": 1765, "disagree": 21, "too_close_to_tell": 167}, "mean_difference": -0.123, "mean_absolute_difference_as_percent_of_the_mean_size": 11.5, "mean_absolute_difference_in_changes_between_members_as_percent_of_their_mean_size": 15.7}, "optB88-vdW against rev-vdW-DF2": {"on_each_member's_sign": {"agree": 63, "disagree": 0}, "on_each_pair's_order": {"agree": 1799, "disagree": 4, "too_close_to_tell": 150}, "mean_difference": -0.0127, "mean_absolute_difference_as_percent_of_the_mean_size": 3.4, "mean_absolute_difference_in_changes_between_members_as_percent_of_their_mean_size": 8.8}, "RPBE against rev-vdW-DF2": {"on_each_member's_sign": {"agree": 61, "disagree": 1, "too_close_to_tell": 1}, "on_each_pair's_order": {"agree": 1745, "disagree": 45, "too_close_to_tell": 163}, "mean_difference": 0.0913, "mean_absolute_difference_as_percent_of_the_mean_size": 10.1, "mean_absolute_difference_in_changes_between_members_as_percent_of_their_mean_size": 19.0}}}, {"quantity": "the barrier, as the rise from the reactants to the highest of them, the top and the products, in eV", "methods_and_checks": ["Plane-wave PAW DFT. rev-vdW-DF2 made the structures and vibrations, from starts that learned potentials proposed, and r²SCAN+rVV10, optB88-vdW and RPBE are single points on those structures. optB88-vdW is close kin to rev-vdW-DF2, so their agreement shows little, and RPBE has no dispersion, so it binds large fragments too weakly. A star marks what is adsorbed. Each fragment is alone in its cell on a clean face, where a film that grows is crowded and rough. Energies are electronic, with no zero-point energy unless they say so. Against 15 barriers of small molecules on Ru, Rh, Ir and NiAl, derived from measurements (three are those of functionals that match molecular beams, one of them RPBE), the mean absolute error was 0.41 eV (46% of the mean size) in rev-vdW-DF2, 0.50 (55%) in r²SCAN+rVV10, 0.35 (39%) in optB88-vdW and 0.16 (18%) in RPBE. On average rev-vdW-DF2 put the 7 from the gas 0.56 eV (77%) too low, the 5 splittings on the surface 0.29 eV (31%) too low and the 3 recombinations 0.28 eV (22%) too high. In rev-vdW-DF2, 29 differences between them of over 0.2 eV (0.87 on average) were 58% off, and 86% had the right sign. So rev-vdW-DF2 missed our pass mark (0.2 eV and 25%, with differences under 50% off and 85% right in sign). RPBE met it. Trends between faces are barely tested. No measured case had a halogen, a precursor or a large ligand, or was on Mo or a silicide."], "members": [{"member": "Al₃Sc(111)", "rev-vdW-DF2": 0.54, "r²SCAN+rVV10": 0.6, "optB88-vdW": 0.51, "RPBE": 0.62}, {"member": "Al₃Ta(110)", "rev-vdW-DF2": 0.74, "r²SCAN+rVV10": 0.78, "optB88-vdW": 0.66, "RPBE": 0.69}, {"member": "Al₃Ti(110)", "rev-vdW-DF2": 0.57, "r²SCAN+rVV10": 0.62, "optB88-vdW": 0.59, "RPBE": 0.77}, {"member": "C49-TiSi₂(021)", "note": "The top moves an atom of the slab by 1.16 Å, so it doesn't simply lie on the face as that was cut.", "rev-vdW-DF2": 0.95, "r²SCAN+rVV10": 0.94, "optB88-vdW": 0.84, "RPBE": 1.01}, {"member": "C54-TiSi₂(111)", "rev-vdW-DF2": 0.72, "r²SCAN+rVV10": 0.78, "optB88-vdW": 0.72, "RPBE": 0.71}, {"member": "C54-TiSi₂(131)", "rev-vdW-DF2": 0.43, "r²SCAN+rVV10": 0.49, "optB88-vdW": 0.4, "RPBE": 0.42}, {"member": "Co(0001)", "rev-vdW-DF2": 0.52, "r²SCAN+rVV10": 0.61, "optB88-vdW": 0.52, "RPBE": 0.58}, {"member": "CoAl(110)", "rev-vdW-DF2": 0.12, "r²SCAN+rVV10": 0.13, "optB88-vdW": 0.09, "RPBE": 0.12}, {"member": "CoSi(100)", "note": "OH* has a moment, but r²SCAN+rVV10 would make the whole slab a magnet. So that method ran without spin, and its energy includes rev-vdW-DF2's change with spin, of -0.00 eV.", "rev-vdW-DF2": 0.15, "r²SCAN+rVV10": 0.2, "optB88-vdW": 0.15, "RPBE": 0.18}, {"member": "CoSi₂(110)", "rev-vdW-DF2": 0.42, "r²SCAN+rVV10": 0.44, "optB88-vdW": 0.39, "RPBE": 0.44}, {"member": "CoSi₂(111)", "rev-vdW-DF2": 0.31, "r²SCAN+rVV10": 0.22, "optB88-vdW": 0.36, "RPBE": 0.46}, {"member": "CsCl-type RuSi(110)", "rev-vdW-DF2": 0.37, "r²SCAN+rVV10": 0.46, "optB88-vdW": 0.25, "RPBE": 0.34}, {"member": "Cu(111)", "rev-vdW-DF2": 0.97, "r²SCAN+rVV10": 0.95, "optB88-vdW": 0.96, "RPBE": 1.08}, {"member": "D0₂₃-ZrAl₃(110)", "rev-vdW-DF2": 0.74, "r²SCAN+rVV10": 0.86, "optB88-vdW": 0.68, "RPBE": 0.74}, {"member": "HfN(100)", "rev-vdW-DF2": 0.49, "r²SCAN+rVV10": 0.51, "optB88-vdW": 0.42, "RPBE": 0.44}, {"member": "HfSi(210)", "rev-vdW-DF2": 0.37, "r²SCAN+rVV10": 0.46, "optB88-vdW": 0.32, "RPBE": 0.48}, {"member": "Ir(100)", "rev-vdW-DF2": 0.64, "r²SCAN+rVV10": 0.6, "optB88-vdW": 0.61, "RPBE": 0.75}, {"member": "Ir(111)", "note": "Further bonds part past its top.", "rev-vdW-DF2": 0.77, "r²SCAN+rVV10": 0.79, "optB88-vdW": 0.71, "RPBE": 0.7}, {"member": "Ir(211)", "rev-vdW-DF2": 0.53, "r²SCAN+rVV10": 0.57, "optB88-vdW": 0.48, "RPBE": 0.45}, {"member": "IrAl(110)", "rev-vdW-DF2": 0.45, "r²SCAN+rVV10": 0.45, "optB88-vdW": 0.42, "RPBE": 0.5}, {"member": "IrSi(011)", "rev-vdW-DF2": 0.1, "r²SCAN+rVV10": 0.1, "optB88-vdW": 0.08, "RPBE": 0.09}, {"member": "MnP-type RhSi(011)", "rev-vdW-DF2": 0.4, "r²SCAN+rVV10": 0.39, "optB88-vdW": 0.43, "RPBE": 0.69}, {"member": "Mo(110)", "rev-vdW-DF2": 0.21, "r²SCAN+rVV10": 0.19, "optB88-vdW": 0.2, "RPBE": 0.31}, {"member": "Mo(111)", "rev-vdW-DF2": 0.38, "r²SCAN+rVV10": 0.44, "optB88-vdW": 0.35, "RPBE": 0.35}, {"member": "Mo(321)", "rev-vdW-DF2": 0.27, "r²SCAN+rVV10": 0.3, "optB88-vdW": 0.22, "RPBE": 0.24}, {"member": "Mo₃Si(110)", "rev-vdW-DF2": 0.5, "r²SCAN+rVV10": 0.58, "optB88-vdW": 0.47, "RPBE": 0.5}, {"member": "Mo₅Si₃(110)", "rev-vdW-DF2": 0.44, "r²SCAN+rVV10": 0.44, "optB88-vdW": 0.49, "RPBE": 0.52}, {"member": "NbSi₂(10-12)", "rev-vdW-DF2": 0.76, "r²SCAN+rVV10": 0.77, "optB88-vdW": 0.79, "RPBE": 0.68}, {"member": "Ni(111)", "rev-vdW-DF2": 0.63, "r²SCAN+rVV10": 0.69, "optB88-vdW": 0.63, "RPBE": 0.66}, {"member": "NiAl(100)", "rev-vdW-DF2": 0.52, "r²SCAN+rVV10": 0.62, "optB88-vdW": 0.45, "RPBE": 0.5}, {"member": "NiAl(110)", "rev-vdW-DF2": 0.51, "r²SCAN+rVV10": 0.53, "optB88-vdW": 0.48, "RPBE": 0.53}, {"member": "NiSi(010)", "rev-vdW-DF2": 0.48, "r²SCAN+rVV10": 0.5, "optB88-vdW": 0.41, "RPBE": 0.44}, {"member": "NiSi(111)", "rev-vdW-DF2": 0.61, "r²SCAN+rVV10": 0.6, "optB88-vdW": 0.58, "RPBE": 0.65}, {"member": "NiSi₂(111)", "rev-vdW-DF2": 0.82, "r²SCAN+rVV10": 0.9, "optB88-vdW": 0.77, "RPBE": 0.95}, {"member": "Ni₂Al₃(10-11)", "rev-vdW-DF2": 0.6, "r²SCAN+rVV10": 0.61, "optB88-vdW": 0.52, "RPBE": 0.57}, {"member": "Pt(111)", "rev-vdW-DF2": 1.4, "r²SCAN+rVV10": 1.35, "optB88-vdW": 1.39, "RPBE": 1.51}, {"member": "PtSi(011)", "rev-vdW-DF2": 0.62, "r²SCAN+rVV10": 0.61, "optB88-vdW": 0.61, "RPBE": 0.72}, {"member": "Rh(100)", "rev-vdW-DF2": 0.6, "r²SCAN+rVV10": 0.53, "optB88-vdW": 0.64, "RPBE": 0.82}, {"member": "Rh(111)", "rev-vdW-DF2": 0.94, "r²SCAN+rVV10": 0.93, "optB88-vdW": 0.92, "RPBE": 1.05}, {"member": "Rh(211)", "rev-vdW-DF2": 0.85, "r²SCAN+rVV10": 0.89, "optB88-vdW": 0.79, "RPBE": 0.74}, {"member": "RhAl(110)", "rev-vdW-DF2": 0.53, "r²SCAN+rVV10": 0.54, "optB88-vdW": 0.49, "RPBE": 0.57}, {"member": "Ru(0001)", "rev-vdW-DF2": 0.54, "r²SCAN+rVV10": 0.59, "optB88-vdW": 0.53, "RPBE": 0.55}, {"member": "Ru(10-11)", "rev-vdW-DF2": 0.47, "r²SCAN+rVV10": 0.48, "optB88-vdW": 0.45, "RPBE": 0.59}, {"member": "Ru(10-15)", "rev-vdW-DF2": 0.55, "r²SCAN+rVV10": 0.58, "optB88-vdW": 0.51, "RPBE": 0.5}, {"member": "RuAl(100)", "rev-vdW-DF2": 0.6, "r²SCAN+rVV10": 0.65, "optB88-vdW": 0.51, "RPBE": 0.56}, {"member": "RuAl(110)", "rev-vdW-DF2": 0.19, "r²SCAN+rVV10": 0.18, "optB88-vdW": 0.17, "RPBE": 0.21}, {"member": "ScSi(010)", "rev-vdW-DF2": 0.64, "r²SCAN+rVV10": 0.7, "optB88-vdW": 0.59, "RPBE": 0.63}, {"member": "TaSi₂(10-12)", "note": "CH2* moves an atom of the slab by 0.92 Å, so it doesn't simply lie on the face as that was cut.", "rev-vdW-DF2": 0.77, "r²SCAN+rVV10": 0.83, "optB88-vdW": 0.75, "RPBE": 0.78}, {"member": "TiN(100)", "rev-vdW-DF2": 0.79, "r²SCAN+rVV10": 0.72, "optB88-vdW": 0.71, "RPBE": 0.74}, {"member": "Ti₅Si₃(0001)", "note": "CH2OH* has no spin in r²SCAN+rVV10, which would make the slab a stronger magnet. Its energy includes rev-vdW-DF2's change with spin less the clean slab's, of -0.03 eV. CH2OH* had the program's warning on its electronic state: unconfirmed state. CH2* has no spin in r²SCAN+rVV10, which would make the slab a stronger magnet. Its energy includes rev-vdW-DF2's change with spin less the clean slab's, of -0.01 eV. CH2* had the program's warning on its electronic state: unconfirmed state. OH* has no spin in r²SCAN+rVV10, which would make the slab a stronger magnet. Its energy includes rev-vdW-DF2's change with spin less the clean slab's, of -0.04 eV. OH* had the program's warning on its electronic state: unconfirmed state. The top has no spin in r²SCAN+rVV10, which would make the slab a stronger magnet. Its energy includes rev-vdW-DF2's change with spin less the clean slab's, of -0.02 eV. The top had the program's warning on its electronic state: changed order, unconfirmed state.", "rev-vdW-DF2": 0.13, "r²SCAN+rVV10": 0.17, "optB88-vdW": 0.11, "RPBE": 0.14}, {"member": "W(110)", "rev-vdW-DF2": 0.21, "r²SCAN+rVV10": 0.21, "optB88-vdW": 0.2, "RPBE": 0.21}, {"member": "ZrSi₂(021)", "rev-vdW-DF2": 1.04, "r²SCAN+rVV10": 1.16, "optB88-vdW": 0.99, "RPBE": 1.05}, {"member": "hexagonal MoSi₂(10-11)", "note": "CH2OH* moves an atom of the slab by 0.88 Å, so it doesn't simply lie on the face as that was cut.", "rev-vdW-DF2": 0.74, "r²SCAN+rVV10": 0.84, "optB88-vdW": 0.73, "RPBE": 0.66}, {"member": "tetragonal MoSi₂(110)", "rev-vdW-DF2": 0.42, "r²SCAN+rVV10": 0.48, "optB88-vdW": 0.43, "RPBE": 0.47}, {"member": "tetragonal MoSi₂(112)", "rev-vdW-DF2": 0.88, "r²SCAN+rVV10": 0.91, "optB88-vdW": 0.88, "RPBE": 1.11}, {"member": "tetragonal WSi₂(112)", "note": "CH2* moves distant atoms of the slab by up to 0.41 Å, so its energy may include a change of the face itself.", "rev-vdW-DF2": 0.87, "r²SCAN+rVV10": 0.9, "optB88-vdW": 0.88, "RPBE": 1.11}, {"member": "β-Mo₂N(001)", "note": "CH2OH* had the program's warning on its electronic state: density in vacuum.", "rev-vdW-DF2": 0.47, "r²SCAN+rVV10": 0.52, "optB88-vdW": 0.43, "RPBE": 0.57}, {"member": "γ-TiAl(110)", "rev-vdW-DF2": 0.43, "r²SCAN+rVV10": 0.46, "optB88-vdW": 0.47, "RPBE": 0.64}, {"member": "δ-Ni₂Si(100)", "rev-vdW-DF2": 0.56, "r²SCAN+rVV10": 0.57, "optB88-vdW": 0.52, "RPBE": 0.6}, {"member": "ε-TaN(10-11)", "rev-vdW-DF2": 0.42, "r²SCAN+rVV10": 0.46, "optB88-vdW": 0.37, "RPBE": 0.42}, {"member": "η₂-CuAl(001)", "rev-vdW-DF2": 0.7, "r²SCAN+rVV10": 0.71, "optB88-vdW": 0.6, "RPBE": 0.65}, {"member": "θ-CuAl₂(001)", "rev-vdW-DF2": 0.55, "r²SCAN+rVV10": 0.62, "optB88-vdW": 0.48, "RPBE": 0.53}, {"member": "θ-CuAl₂(101)", "rev-vdW-DF2": 0.65, "r²SCAN+rVV10": 0.61, "optB88-vdW": 0.65, "RPBE": 0.59}], "agreement": {"margin": 0.05, "all methods but RPBE": {"on_each_member's_sign": {"agree": 63, "disagree": 0}, "on_each_pair's_order": {"agree": 1478, "disagree": 20, "too_close_to_tell": 455}}, "all methods": {"on_each_member's_sign": {"agree": 63, "disagree": 0}, "on_each_pair's_order": {"agree": 1351, "disagree": 114, "too_close_to_tell": 488}}, "r²SCAN+rVV10 against rev-vdW-DF2": {"on_each_member's_sign": {"agree": 63, "disagree": 0}, "on_each_pair's_order": {"agree": 1566, "disagree": 5, "too_close_to_tell": 382}, "mean_difference": 0.0275, "mean_absolute_difference_as_percent_of_the_mean_size": 7.4, "mean_absolute_difference_in_changes_between_members_as_percent_of_their_mean_size": 18.7}, "optB88-vdW against rev-vdW-DF2": {"on_each_member's_sign": {"agree": 63, "disagree": 0}, "on_each_pair's_order": {"agree": 1575, "disagree": 1, "too_close_to_tell": 377}, "mean_difference": -0.0292, "mean_absolute_difference_as_percent_of_the_mean_size": 6.7, "mean_absolute_difference_in_changes_between_members_as_percent_of_their_mean_size": 15.7}, "RPBE against rev-vdW-DF2": {"on_each_member's_sign": {"agree": 63, "disagree": 0}, "on_each_pair's_order": {"agree": 1456, "disagree": 72, "too_close_to_tell": 425}, "mean_difference": 0.0363, "mean_absolute_difference_as_percent_of_the_mean_size": 12.1, "mean_absolute_difference_in_changes_between_members_as_percent_of_their_mean_size": 36.0}}}]}